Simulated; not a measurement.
{"material": "amorphous SiO₂/largely crystalline HfO₂ with an oxide layer of 75% C and 25% La", "family": "dipole layers between amorphous silica and largely crystalline hafnia", "design": {"dopant": "La", "codopant": "C", "share": 75}, "added_cations_1e14_per_cm2": {"C": 5.44, "La": 1.81}, "method": "Learned potentials made this structure. NEP89 quenched the two films, and PET-MAD relaxed them, and then, with every mass set to 25 u, melted the middle of the stack at 5000 K, held it at 3200 K for 4.5 ps, cooled it to 1400 K in 9 ps and then to 100 K, and relaxed it. r²SCAN at 500 eV (PAW, Γ point, dipole correction) then relaxed it for up to 12 steps, towards 0.12 eV/Å. Atoms tagged 0 stayed where the potentials put them, and those tagged 2 moved as one body. The undoped stacks' and crystalline oxides' values were calculated beforehand in the DFT code, with the same PAW files. A threshold shift is the vacuum step of a blank, which is the same stack with a layer of HfO₂, less this stack's. In trials with C alone, no chain of bonds joined the silica to the hafnia in 12 of 16 cells. The shift of such a cell is that of two separate faces with the oxide between them, and not of a bonded gate stack. About half of the carbon was free CO₂.", "check_against_measurements": "This method missed its check: for six elements, differences between mean shifts were 0.32 V off, where 0.25 was allowed and predicting no change gives 0.44. That supports a large change's direction, and not its size. The other quantities are unchecked.", "limits": "There is no silicon channel, gate metal or fixed charge, and the layer was put at the interface by hand. The potentials have no explicit long-range electrostatics. PET-MAD's energies favour large dipoles more than r²SCAN's do, so it probably exaggerates differences between layers. The slab's free faces can set its gap. The melt's height is fixed by an assumed volume for each oxide, which the added thickness mostly repeats.", "note": "This is one small glass. Its step scatters from glass to glass by 0.6 to 1.2 V, depending on the layer, so only the mean of many is a prediction. A state's shares are as the DFT code divides it among the atoms, and another division would give other shares.", "zero_of_the_shifts": "The blank only adds HfO₂ to HfO₂, which should shift nothing, yet its vacuum step lies 0.26 ± 0.05 V from that of the stack with no layer, for an unknown cause. So the zero of these shifts is unsure by about that much, and those from the blank were mostly more negative than the measured ones.", "r2SCAN": {"vacuum_step_hafnia_less_silica_eV": -1.926, "slab_gap_eV": 3.975, "highest_filled_state_shares": {"O": 0.94, "Si": 0.04, "Hf": 0.0, "C": 0.0, "La": 0.02}, "lowest_empty_state_shares": {"O": 0.4, "Si": 0.0, "Hf": 0.6, "C": 0.0, "La": 0.0}, "threshold_shift_V": 0.337, "largest_force_left_eV_per_angstrom": 0.544, "dopants": {"C": {"effective_coordination_number": 2.15, "oxygen_bond_angstrom": 1.181, "share_of_its_oxygens_on_Si": 0.0, "share_of_its_oxygens_on_Hf": 0.31}, "La": {"effective_coordination_number": 5.0, "oxygen_bond_angstrom": 2.399, "share_of_its_oxygens_on_Si": 0.5, "share_of_its_oxygens_on_Hf": 0.25}}, "Si_O_Si_bridges": 45, "oxygens_on_one_Si": 5, "O_O_bonds": 0}, "structure_from_the_learned_potentials": {"cell_angstrom": [10.5, 10.5, 30.0], "elements": "O Si O O Si O O O O O O O Si Si O O Si Si O O Si O O O O O O Si Si O Si Si O Si Si Si O Si O O O Si Si O O O O O Si Si O O Si Si O O O O O O Si O O O O Si O O O O Si O O O O Hf O O Hf O O O O O O O Hf O O O O O O Hf O O O O Hf O O O Hf Hf O O Hf Hf O O O O O O O O Hf O Hf O Hf Hf O Hf O Hf O Hf O Hf Hf O Hf O O Hf O Hf Hf O O Hf O Hf C O O O C O C C O O O C La O O O O O O O La C O", "tags": "11101010001001110000010010011111101100010101111100010010000101001011001012222211221111222121212211221211112221111112122212222121211121212221121111111111111111111111111", "positions_angstrom": [[4.785, 3.251, 10.042], [1.262, 7.522, 11.248], [10.343, 2.093, 10.8], [10.174, 3.996, 5.165], [9.22, 6.779, 12.329], [6.128, 1.006, 5.642], [5.844, 0.872, 10.25], [4.032, 7.667, 8.266], [0.287, 7.834, 7.48], [8.171, 8.088, 7.83], [10.076, 5.97, 13.471], [9.475, 1.37, 5.556], [5.433, 10.312, 6.537], [3.495, 3.981, 9.486], [9.673, 8.829, 9.846], [9.024, 0.206, 11.605], [9.619, 8.668, 8.23], [2.504, 10.096, 6.798], [2.319, 4.42, 5.543], [2.261, 8.677, 5.996], [0.765, 8.012, 5.936], [6.777, 6.935, 9.832], [1.303, 0.606, 6.426], [10.314, 9.224, 5.325], [7.645, 6.405, 12.14], [5.412, 8.695, 6.219], [7.575, 3.194, 5.466], [1.078, 5.286, 13.225], [5.344, 10.095, 11.202], [2.13, 3.153, 9.918], [6.465, 7.3, 11.359], [8.759, 1.664, 10.902], [10.278, 4.364, 9.756], [4.936, 7.294, 6.962], [3.798, 5.731, 11.803], [0.721, 3.422, 10.656], [6.409, 2.52, 7.769], [6.594, 1.3, 8.83], [6.242, 6.45, 7.409], [0.891, 1.196, 13.728], [8.523, 5.543, 8.388], [9.776, 9.334, 11.412], [10.264, 0.127, 6.21], [8.119, 1.434, 9.395], [0.971, 4.108, 12.127], [4.957, 0.381, 12.518], [4.974, 6.853, 11.834], [6.48, 8.919, 11.465], [9.132, 2.937, 5.873], [0.816, 5.0, 5.797], [6.099, 10.469, 8.02], [2.115, 7.709, 9.933], [6.217, 2.586, 6.144], [9.75, 4.507, 8.262], [2.153, 6.499, 12.337], [9.269, 3.171, 7.477], [0.504, 5.069, 7.395], [4.152, 6.164, 6.085], [0.719, 6.55, 5.232], [4.14, 9.325, 10.407], [3.755, 4.588, 6.316], [3.371, 5.422, 10.28], [2.544, 9.824, 8.39], [3.454, 4.271, 7.88], [0.875, 9.018, 11.777], [7.463, 6.754, 8.402], [4.12, 4.536, 12.752], [7.785, 2.574, 11.768], [3.888, 0.28, 6.396], [4.923, 3.544, 5.817], [3.247, 8.656, 9.262], [9.679, 10.195, 7.672], [3.876, 0.64, 21.175], [2.736, 2.417, 22.815], [0.011, 2.409, 23.01], [4.141, 7.658, 23.305], [2.769, 0.66, 24.766], [8.02, 0.661, 24.767], [10.225, 4.301, 19.392], [1.331, 7.626, 20.959], [0.004, 5.905, 23.014], [8.014, 4.16, 24.781], [3.708, 6.038, 19.096], [6.642, 4.126, 20.834], [3.81, 9.394, 19.204], [8.553, 4.247, 16.889], [9.387, 4.156, 23.306], [2.764, 4.157, 24.776], [0.33, 0.654, 24.825], [1.331, 4.016, 20.61], [2.728, 5.903, 22.818], [5.132, 0.396, 17.04], [7.978, 5.903, 22.82], [7.646, 5.898, 20.7], [7.987, 2.419, 22.82], [0.011, 9.404, 23.006], [1.011, 5.977, 19.036], [3.841, 7.646, 21.167], [1.478, 2.408, 24.398], [8.017, 7.656, 24.771], [0.92, 3.462, 17.839], [5.576, 7.663, 24.835], [5.109, 7.662, 19.598], [10.266, 0.491, 19.368], [1.363, 0.836, 20.574], [9.292, 2.406, 19.266], [4.14, 4.16, 23.305], [6.729, 2.411, 24.402], [5.257, 9.408, 23.014], [6.342, 2.333, 19.109], [9.118, 7.679, 21.152], [6.23, 5.981, 19.172], [9.141, 4.207, 21.141], [3.872, 4.203, 21.077], [9.018, 5.96, 19.187], [0.326, 7.657, 24.83], [5.156, 4.128, 19.244], [5.58, 0.66, 24.828], [9.392, 7.654, 23.302], [5.573, 4.16, 24.834], [7.694, 9.398, 20.703], [4.146, 0.662, 23.302], [2.765, 7.656, 24.773], [6.724, 5.909, 24.406], [5.262, 2.412, 23.013], [7.752, 2.408, 20.664], [5.254, 5.911, 23.019], [2.44, 9.411, 20.642], [2.735, 9.407, 22.817], [2.45, 5.888, 20.625], [10.357, 7.646, 19.539], [9.129, 0.589, 21.122], [1.477, 9.404, 24.398], [9.02, 9.359, 19.138], [7.987, 9.407, 22.818], [2.623, 2.438, 20.761], [0.323, 4.155, 24.832], [9.397, 0.656, 23.3], [6.727, 9.408, 24.4], [6.597, 0.661, 20.972], [2.039, 9.53, 15.34], [1.473, 5.904, 24.402], [6.563, 7.666, 21.031], [5.152, 0.658, 19.537], [1.959, 1.636, 13.711], [7.139, 3.45, 15.236], [2.125, 2.352, 16.38], [1.754, 5.008, 14.608], [7.84, 3.847, 16.063], [2.484, 7.466, 16.285], [5.172, 9.79, 16.681], [2.252, 8.5, 15.806], [3.024, 2.095, 13.684], [9.97, 7.759, 16.736], [6.265, 9.38, 19.17], [1.241, 2.305, 17.251], [2.789, 4.764, 16.675], [9.085, 8.375, 12.541], [5.193, 8.689, 16.341], [8.0, 7.415, 15.562], [3.79, 2.322, 19.185], [10.37, 6.665, 11.124], [4.77, 4.23, 17.326], [1.011, 9.302, 19.137], [5.493, 2.624, 12.136], [8.98, 7.586, 16.145], [0.656, 1.232, 17.627]]}, "structure_after_r2SCAN": {"cell_angstrom": [10.5, 10.5, 30.0], "elements": "O Si O O Si O O O O O O O Si Si O O Si Si O O Si O O O O O O Si Si O Si Si O Si Si Si O Si O O O Si Si O O O O O Si Si O O Si Si O O O O O O Si O O O O Si O O O O Si O O O O Hf O O Hf O O O O O O O Hf O O O O O O Hf O O O O Hf O O O Hf Hf O O Hf Hf O O O O O O O O Hf O Hf O Hf Hf O Hf O Hf O Hf O Hf Hf O Hf O O Hf O Hf Hf O O Hf O Hf C O O O C O C C O O O C La O O O O O O O La C O", "tags": "11101010001001110000010010011111101100010101111100010010000101001011001012222211221111222121212211221211112221111112122212222121211121212221121111111111111111111111111", "positions_angstrom": [[4.757, 3.18, 10.037], [1.258, 7.499, 11.226], [10.361, 2.03, 10.797], [10.174, 3.996, 5.165], [9.206, 6.751, 12.292], [6.128, 1.006, 5.642], [5.871, 0.825, 10.265], [4.032, 7.667, 8.266], [0.287, 7.834, 7.48], [8.171, 8.088, 7.83], [10.048, 5.93, 13.428], [9.475, 1.37, 5.556], [5.433, 10.312, 6.537], [3.485, 3.932, 9.468], [9.676, 8.802, 9.846], [9.002, 0.168, 11.588], [9.619, 8.668, 8.23], [2.504, 10.096, 6.798], [2.319, 4.42, 5.543], [2.261, 8.677, 5.996], [0.765, 8.012, 5.936], [6.77, 6.914, 9.829], [1.303, 0.606, 6.426], [10.314, 9.224, 5.325], [7.635, 6.37, 12.128], [5.412, 8.695, 6.219], [7.575, 3.194, 5.466], [1.04, 5.258, 13.146], [5.358, 10.051, 11.209], [2.102, 3.119, 9.849], [6.448, 7.253, 11.355], [8.764, 1.628, 10.884], [10.241, 4.32, 9.759], [4.936, 7.294, 6.962], [3.78, 5.67, 11.83], [0.712, 3.372, 10.614], [6.409, 2.52, 7.769], [6.594, 1.3, 8.83], [6.242, 6.45, 7.409], [0.633, 0.823, 13.625], [8.523, 5.543, 8.388], [9.772, 9.306, 11.404], [10.264, 0.127, 6.21], [8.124, 1.42, 9.378], [0.953, 4.079, 12.067], [4.999, 0.322, 12.544], [4.962, 6.786, 11.834], [6.471, 8.865, 11.487], [9.132, 2.937, 5.873], [0.816, 5.0, 5.797], [6.099, 10.469, 8.02], [2.126, 7.685, 9.925], [6.217, 2.586, 6.144], [9.75, 4.507, 8.262], [2.133, 6.462, 12.316], [9.269, 3.171, 7.477], [0.504, 5.069, 7.395], [4.152, 6.164, 6.085], [0.719, 6.55, 5.232], [4.141, 9.303, 10.414], [3.755, 4.588, 6.316], [3.369, 5.346, 10.314], [2.544, 9.824, 8.39], [3.454, 4.271, 7.88], [0.873, 8.989, 11.767], [7.463, 6.754, 8.402], [4.1, 4.505, 12.828], [7.804, 2.551, 11.747], [3.888, 0.28, 6.396], [4.923, 3.544, 5.817], [3.245, 8.652, 9.257], [9.679, 10.195, 7.672], [4.156, -0.082, 20.46], [2.998, 1.696, 22.107], [0.272, 1.688, 22.302], [4.402, 6.937, 22.598], [3.03, -0.061, 24.058], [8.282, -0.06, 24.059], [10.5, 3.573, 18.695], [1.612, 6.91, 20.25], [0.266, 5.184, 22.306], [8.276, 3.438, 24.073], [3.99, 5.299, 18.426], [6.935, 3.408, 20.138], [4.087, 8.694, 18.491], [8.2, 3.472, 16.241], [9.649, 3.435, 22.598], [3.026, 3.436, 24.068], [0.591, -0.067, 24.117], [1.62, 3.269, 19.877], [2.989, 5.182, 22.11], [5.446, -0.046, 16.332], [8.239, 5.182, 22.112], [7.928, 5.187, 19.99], [8.248, 1.698, 22.112], [0.272, 8.682, 22.299], [1.312, 5.247, 18.352], [4.116, 6.934, 20.453], [1.74, 1.687, 23.69], [8.278, 6.935, 24.063], [1.078, 2.813, 17.073], [5.837, 6.942, 24.127], [5.4, 6.952, 18.888], [10.558, -0.21, 18.654], [1.637, 0.12, 19.875], [9.557, 1.686, 18.564], [4.402, 3.439, 22.597], [6.99, 1.69, 23.694], [5.518, 8.687, 22.306], [6.633, 1.612, 18.411], [9.389, 6.956, 20.434], [6.512, 5.272, 18.488], [9.422, 3.485, 20.447], [4.148, 3.474, 20.394], [9.294, 5.22, 18.475], [0.587, 6.936, 24.122], [5.458, 3.396, 18.559], [5.842, -0.061, 24.12], [9.654, 6.933, 22.595], [5.835, 3.438, 24.126], [7.976, 8.684, 19.98], [4.408, -0.06, 22.594], [3.026, 6.935, 24.065], [6.986, 5.188, 23.698], [5.523, 1.691, 22.305], [8.03, 1.682, 19.958], [5.515, 5.19, 22.311], [2.722, 8.7, 19.93], [2.996, 8.686, 22.109], [2.727, 5.167, 19.94], [10.651, 6.931, 18.828], [9.407, -0.128, 20.414], [1.738, 8.683, 23.69], [9.31, 8.661, 18.429], [8.248, 8.686, 22.11], [2.911, 1.708, 20.058], [0.584, 3.434, 24.124], [9.659, -0.065, 22.592], [6.988, 8.687, 23.692], [6.865, -0.067, 20.249], [2.398, 8.928, 15.132], [1.734, 5.182, 23.694], [6.835, 6.965, 20.322], [5.433, -0.067, 18.804], [1.628, 1.292, 13.25], [6.89, 2.505, 14.594], [2.447, 1.764, 15.735], [1.695, 4.969, 14.53], [7.522, 3.006, 15.426], [3.1, 6.973, 16.175], [5.512, 9.475, 15.693], [2.732, 7.955, 15.655], [2.609, 1.786, 12.858], [10.3, 6.921, 16.388], [6.554, 8.662, 18.435], [1.523, 1.669, 16.555], [3.034, 4.238, 16.201], [9.086, 8.341, 12.531], [5.571, 8.497, 15.081], [8.165, 6.693, 15.493], [4.077, 1.614, 18.485], [10.368, 6.643, 11.097], [5.077, 3.548, 16.665], [1.302, 8.59, 18.433], [5.508, 2.553, 12.128], [9.225, 6.797, 15.929], [1.012, 0.569, 16.968]]}, "run_times": ["melt and quench of 2 cells with the learned potential PET-MAD, 64 runs (167 atoms): 2,798 to 6,594 s each on 4 vCPUs (AMD EPYC, Intel Xeon).", "r²SCAN relaxation, 121 runs (167 atoms): 194 to 1,022 s each on 16 vCPUs (AMD EPYC, Intel Xeon).", "HSE06 single point, 4 runs (167 atoms): 457 to 934 s each on 16 vCPUs (AMD EPYC, Intel Xeon)."]}